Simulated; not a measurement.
{"material": "amorphous Hf₄₈Zr₂₈Al₂₄ oxide", "family": "amorphous high-κ oxides", "design": {"base": "Hf", "second": "Al", "second_percent": 24, "third": "Zr", "third_percent": 28, "fourth": null, "fourth_percent": 0, "nitrogen": 0}, "nominal_atomic_percent": {"Al": 8.33, "Hf": 16.67, "O": 65.28, "Zr": 9.72}, "method": "One cell of this glass, which learned potentials quenched from the melt and DFT then relaxed. One cell's values scatter about the glass's. Springs kept the hot anions from pairing. So fast a quench leaves more disorder than a real glass has, and the composition may really crystallise or unmix. VASP then calculated the cells in r²SCAN+rVV10 at one k-point, without spin. A cell counts as relaxed if no force is over 0.15 eV/Å. A learned potential proposes how the ions follow a strain or a field, and directions in which it slides are pinned. That can leave one cell's modulus a fifth too high. The moduli are Voigt's averages, an upper bound. Neighbours are counted within 1.32 times the cation's usual distance to its three nearest anions, and their means are over the cations. The mean bond length averages each kind of bond's median. The formation energy is from the elements' crystals and molecules, whose runs had their own cutoff and k-meshes, with no correction. The electrons' responses are plain r²SCAN's. The spectrum is of independent electrons on a finer mesh, with the empty bands raised by HSE06's shift. Tauc's line is fitted where α is 30,000 to 200,000 per cm, and no gap is given where it ends well below the cells' lowest transitions. The index is at 633 nm, from ε∞ in a finite field, with that spectrum's dispersion.", "check_against_measurements": {"summary": "Against measurements on dense films and bulk glasses of oxides and oxynitrides, this method's mean error, and its root-mean-square error in a change, were: density 1% low and 5% (45 cases); Young's modulus 18% low and 21% (29 cases); index 1% high and 3% (34 cases); dielectric constant κ 3% low and 37% (76 cases); Tauc gap 13% low and 23% (31 cases, and 1 with no value). Over amorphous materials of all sorts, they were 1% high and 2% for 50 bond lengths, and 1% high and 13% for 53 coordination numbers. No formation energy or thermal conductivity was compared.", "properties": {"density": {"bar": "met", "least_change_taken_as_resolved": "12%"}, "Young's modulus": {"bar": "missed, with an error in a change of 21% (23% among films), against a bar of 11% and 64% for predicting no change", "least_change_taken_as_resolved": "26%"}, "refractive index": {"bar": "missed, with an error in a change of 4.1% among films, against a bar of 3.5% and 19% for predicting no change", "least_change_taken_as_resolved": "7%"}, "dielectric constant κ": {"bar": "missed, with an error in a change of 37% (45% among films), against a bar of 15% and 90% for predicting no change", "least_change_taken_as_resolved": "57%"}, "Tauc gap": {"bar": "missed, with an error in a change of 23%, against a bar of 9% and 39% for predicting no change", "least_change_taken_as_resolved": "26%"}, "mean bond length": {"bar": "missed, with an error in a change of 2.7% among films, against a bar of 2% and 22% for predicting no change", "least_change_taken_as_resolved": "4%"}, "mean coordination number": {"bar": "missed, with an error in a change of 13% (15% among films), against a bar of 10% and 69% for predicting no change", "least_change_taken_as_resolved": "17%"}}}, "atoms_in_the_cell": {"Al": 8, "Hf": 17, "O": 66, "Zr": 10}, "density_g_per_cm3": 7.375, "youngs_modulus_gpa": 160.456, "mean_coordination": 6.2, "mean_bond_length_angstrom": 2.072, "formation_energy_ev_per_atom": -3.6, "static_dielectric_constant": 21.225, "refractive_index": 2.085, "tauc_gap_ev": 5.179, "bulk_modulus_gpa": 138.423, "shear_modulus_gpa": 61.392, "electronic_dielectric_constant": 4.221, "hse06_gap_between_levels_at_gamma_ev": 5.055, "failures": [], "structure_from_the_learned_potential": {"cubic_cell_side_angstrom": 10.578, "positions_angstrom": {"Al": [[5.914, 8.737, 0.105], [1.256, 6.15, 2.217], [2.394, 4.024, 4.296], [0.827, 9.162, 3.581], [8.635, 1.575, 5.935], [5.86, 10.379, 2.975], [3.082, 7.439, 6.278], [7.048, 5.322, 2.475]], "Hf": [[9.088, 10.407, 10.13], [1.21, 2.288, 6.355], [7.38, 4.153, 8.269], [1.412, 2.054, 9.928], [5.151, 6.649, 8.588], [8.881, 0.174, 3.147], [7.69, 2.608, 1.121], [1.455, 7.758, 9.424], [9.403, 7.631, 1.042], [5.749, 2.065, 6.438], [6.123, 9.331, 6.129], [5.196, 5.543, 5.074], [5.553, 1.22, 9.41], [3.215, 0.035, 4.701], [10.345, 9.378, 6.621], [8.131, 7.824, 8.38], [3.313, 9.953, 8.029]], "O": [[6.078, 8.388, 7.979], [8.538, 4.099, 2.442], [9.364, 1.618, 1.617], [9.159, 1.966, 4.239], [9.907, 7.5, 7.443], [8.243, 3.735, 10.138], [5.411, 4.079, 6.54], [4.109, 4.217, 3.924], [7.337, 9.466, 3.519], [0.374, 0.283, 3.07], [1.461, 6.926, 6.069], [6.909, 4.878, 4.22], [8.754, 6.455, 10.016], [8.046, 8.617, 6.267], [0.354, 7.629, 2.719], [0.511, 3.452, 0.534], [3.455, 3.648, 1.474], [1.393, 9.62, 5.226], [1.298, 9.335, 8.005], [3.631, 6.892, 4.578], [10.366, 8.667, 10.119], [3.285, 7.873, 8.31], [6.919, 2.182, 8.235], [7.613, 8.688, 10.287], [4.022, 0.697, 2.741], [9.255, 6.033, 5.122], [6.728, 1.361, 2.661], [8.096, 6.801, 2.433], [2.608, 0.852, 6.594], [7.043, 6.137, 7.775], [4.886, 1.671, 0.616], [5.252, 7.136, 10.526], [7.798, 3.144, 6.136], [8.904, 9.802, 8.232], [2.518, 8.784, 0.206], [10.409, 1.14, 9.5], [1.867, 1.289, 1.233], [7.38, 0.952, 10.447], [2.898, 0.725, 9.536], [5.005, 9.635, 4.327], [1.159, 4.639, 3.177], [5.199, 0.244, 7.397], [10.466, 3.783, 5.738], [0.419, 6.266, 0.655], [3.787, 9.079, 6.197], [1.658, 3.092, 8.215], [5.464, 6.249, 2.447], [2.411, 4.108, 6.07], [9.134, 9.601, 1.522], [10.173, 0.965, 6.536], [5.248, 9.256, 1.686], [3.357, 5.412, 9.504], [4.869, 9.884, 9.813], [9.68, 9.18, 4.46], [4.392, 2.459, 8.182], [9.35, 4.599, 8.017], [2.953, 6.443, 1.79], [0.905, 5.856, 8.685], [6.117, 3.974, 1.591], [1.837, 2.269, 4.244], [2.62, 9.236, 3.028], [4.629, 1.746, 4.828], [7.182, 0.588, 5.805], [5.647, 4.699, 9.344], [6.228, 7.374, 5.071], [4.153, 6.083, 6.86]], "Zr": [[4.095, 7.724, 2.857], [10.079, 4.888, 9.916], [3.548, 4.182, 7.852], [4.417, 5.183, 0.704], [3.391, 10.449, 0.87], [0.611, 2.237, 2.426], [4.738, 2.599, 2.647], [0.119, 5.689, 6.722], [8.165, 7.669, 4.408], [8.806, 4.089, 4.518]]}}, "structure_relaxed_by_dft": {"cubic_cell_side_angstrom": 10.552, "positions_angstrom": {"Al": [[5.93, 8.693, 0.145], [1.217, 6.113, 2.257], [2.378, 3.966, 4.294], [0.774, 9.161, 3.553], [8.645, 1.604, 5.878], [5.794, 10.346, 2.955], [3.115, 7.445, 6.323], [7.025, 5.337, 2.495]], "Hf": [[9.151, 10.408, 10.163], [1.239, 2.281, 6.385], [7.341, 4.146, 8.164], [1.515, 2.087, 9.975], [5.159, 6.667, 8.575], [8.749, 0.183, 3.124], [7.493, 2.557, 1.034], [1.309, 7.733, 9.128], [9.36, 7.577, 1.043], [5.748, 2.049, 6.371], [6.123, 9.312, 6.113], [5.177, 5.547, 5.031], [5.572, 1.214, 9.355], [3.166, 0.073, 4.661], [10.256, 9.395, 6.585], [8.148, 7.834, 8.416], [3.31, 9.965, 8.016]], "O": [[6.091, 8.408, 7.991], [8.458, 4.051, 2.419], [9.243, 1.563, 1.531], [9.189, 1.993, 4.179], [10.0, 7.527, 7.58], [8.132, 3.709, 10.066], [5.438, 4.064, 6.457], [4.077, 4.211, 3.877], [7.248, 9.395, 3.546], [0.288, 0.272, 3.049], [1.488, 6.931, 6.249], [6.966, 4.986, 4.262], [8.704, 6.414, 9.992], [8.086, 8.573, 6.295], [0.345, 7.61, 2.74], [0.472, 3.384, 0.572], [3.386, 3.569, 1.39], [1.391, 9.602, 5.175], [1.305, 9.416, 7.915], [3.57, 6.892, 4.628], [10.307, 8.599, 10.088], [3.287, 7.874, 8.271], [6.916, 2.158, 8.143], [7.623, 8.651, 10.308], [4.112, 0.707, 2.578], [9.303, 6.045, 5.148], [6.769, 1.293, 2.694], [8.061, 6.793, 2.436], [2.644, 0.86, 6.565], [7.055, 6.161, 7.777], [5.376, 2.051, 0.565], [5.299, 7.069, 10.546], [7.792, 3.153, 6.059], [8.906, 9.815, 8.24], [2.365, 8.724, 0.051], [0.008, 1.073, 9.491], [1.831, 1.198, 1.265], [7.414, 0.876, 10.309], [3.081, 0.815, 9.588], [4.915, 9.579, 4.278], [1.12, 4.609, 3.227], [5.216, 0.232, 7.358], [10.464, 3.744, 5.737], [0.272, 6.098, 0.782], [3.79, 9.089, 6.198], [1.71, 3.085, 8.221], [5.431, 6.287, 2.621], [2.431, 4.092, 6.06], [9.094, 9.541, 1.562], [10.159, 0.978, 6.502], [5.208, 9.168, 1.699], [3.339, 5.443, 9.503], [4.881, 9.859, 9.871], [9.617, 9.163, 4.466], [4.409, 2.427, 8.072], [9.31, 4.581, 7.979], [2.919, 6.431, 1.832], [0.867, 5.756, 8.734], [6.057, 4.103, 1.628], [1.86, 2.205, 4.238], [2.564, 9.276, 2.916], [4.617, 1.721, 4.761], [7.211, 0.581, 5.732], [5.547, 4.667, 9.152], [6.194, 7.391, 5.142], [4.192, 6.074, 6.853]], "Zr": [[4.085, 7.742, 2.939], [9.979, 4.81, 9.94], [3.607, 4.183, 7.849], [4.313, 5.219, 0.727], [3.246, 10.237, 0.866], [0.505, 2.187, 2.419], [4.713, 2.628, 2.595], [0.129, 5.627, 6.736], [8.129, 7.624, 4.419], [8.827, 4.108, 4.464]]}}, "run_times": ["melt and quench on the learned potential PET-MAD-S 1.6 (with VASP's single points, to correct its pressure), 6 runs (98 to 103 atoms): 3,127 to 8,820 s each on 4 vCPUs (AMD EPYC, Intel Xeon).", "r²SCAN+rVV10 relaxation in VASP, 6 runs (98 to 103 atoms): 404 to 671 s each on 16 vCPUs (AMD EPYC).", "r²SCAN response to a field in VASP, 4 runs (98 to 103 atoms): 853 to 1,927 s each on 16 vCPUs (AMD EPYC, Intel Xeon).", "r²SCAN+rVV10 force constants in VASP, 4 runs (98 to 103 atoms): 446 to 880 s each on 16 vCPUs (AMD EPYC, Intel Xeon).", "r²SCAN+rVV10 elastic constants in VASP, 6 runs (98 to 103 atoms): 687 to 3,142 s each on 16 vCPUs (AMD EPYC, Intel Xeon).", "HSE06 levels in VASP, 4 runs (98 to 103 atoms): 175 to 270 s each on 16 vCPUs (AMD EPYC, Intel Xeon).", "r²SCAN optical spectrum in VASP, 4 runs (98 to 103 atoms): 400 to 1,060 s each on 16 vCPUs (AMD EPYC, Intel Xeon)."]}